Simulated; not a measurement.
{"property": "capture of carriers at a defect's level", "host": "In₀.₅Ga₀.₅As, with In and Ga in alternate (001) planes (the real alloy is mostly random)", "formula": "InGaAs2", "space_group": "P-4m2", "defect": "In on a site of As", "symbol": "In_As", "level": "(+1/0)", "series": ["Capture at the levels of In_As in In₀.₅Ga₀.₅As, with In and Ga in alternate (001) planes (the real alloy is mostly random)", "Capture at the (+1/0) level of In_As in In₀.₅Ga₀.₅As, with In and Ga in alternate (001) planes (the real alloy is mostly random), alone and with a neighbouring defect", "Capture at the (+1/0) level of defects on a site of As in In₀.₅Ga₀.₅As, with In and Ga in alternate (001) planes (the real alloy is mostly random)", "Capture at the (+1/0) level of In on an anion's site, in several hosts"], "method": "Every value is calculated by DFT, and not measured, in our plane-wave PAW DFT code. Each is under its method's name: the screened hybrid HSE06; DD-r²SCAN, which is r²SCAN with a share of 1/ε∞ = 0.086 of unscreened exact exchange; the middle-range hybrid HISS; or plain r²SCAN, whose gap is too narrow. The cell has 216 sites, on r²SCAN's lattice, with one mean-value k-point and smooth cutoffs centred on 300 eV (HSE06 and HISS) and 360 eV (DD-r²SCAN and r²SCAN). The defect's runs and the band edges take large frozen cores for As. Each charge's start came from a search of many sites, shapes and spins in r²SCAN and HSE06. HSE06 relaxed those starts. To find two states that a downhill path joins, one charge's structure is then given the other charge and relaxed. Each method relaxed both states at those spins, and followed each along the line through the minima, with closed shells kept unpolarised. Lower electronic states were searched for at both minima's structures, and not at the other points. The points take a looser SCF tolerance than the default, which moved a test's energy by under 0.2 meV. Where the carrier leaves its orbital on the defect, the difference of the two curves is extended as a straight line. Levels have Kumagai and Oba's correction (Phys. Rev. B 89, 195205), and count from that method's own band edges. The ions beyond the cell are added, as a second vibration that a point charge displaces, to the relaxation energies, Huang–Rhys factors, light, barriers and cross-sections. Cross-sections follow Alkauskas, Yan and Van de Walle (Phys. Rev. B 90, 075202), on each method's anharmonic curves. All take HSE06's electron–phonon coupling with the bands within 26 meV of the edge, uncorrected for the cell's charge, and a point charge's Sommerfeld factor at HSE06's harmonic mean mass. That analysis is by our own code. There is no spin–orbit coupling, dispersion term, vibrational entropy or narrowing of the gap by vibrations.", "lab_check": {"result": "This kind missed most of the marks that were set before it was compared with measurements. Only its levels passed. The figures are HSE06's, mostly for Si, Ge and GaN, and no gate oxide or silicon nitride was checked.", "levels": "Passed in HSE06 and DD-r²SCAN, and missed in the other two. 55 of 57 were found, and missed by 0.13 eV on average (10% of the gap), and by up to 0.67. DD-r²SCAN's missed by 0.13, HISS's by 0.18 and r²SCAN's by 0.28. Differences within a host missed by 0.14 eV, which is 90% of their mean size, though those over 0.2 eV had the right sign in 93% of pairs. The only three in oxides (Ga₂O₃ and ZnO) were all about 0.4 eV too shallow (34 to 71% of their depth). HSE06's gaps of GaN and AlN are 8% too narrow, and the other hybrids' 5 to 16% too wide. Oxides' gaps may be further off.", "relaxation_energies": "Missed. 20 were too large by 0.17 eV on average (53% of the measured mean), as an offset and not a factor, and the other hybrids' were larger still. In GaN about 0.07 eV of that comes from how the measured ones are defined. Changes within a host were good to 28%, and those over 0.1 eV had the right sign in 96% of pairs. Ten phonon energies were 37% too low, largely as they leave out the ions beyond the cell.", "light": "Missed. All 16 energies were too low, by 0.45 eV on average (17%; DD-r²SCAN's missed by 12% and HISS's by 11%) and by up to 1.3 in ZnO, though changes over 0.2 eV within a host all had the right sign. Ten widths in GaN were within 11% on average, but their order was unreliable.", "cross_sections": "Missed badly. 30 of 44 got a value. The 16 that release under three times their relaxation energy were off by a median factor of 10, and by up to 10⁵. The other 14 were off by a median factor of about 6,000, and by up to 10¹⁰ or more, nearly all too low, as were all 7 at attractive centres.", "barriers": "Missed. The cross-sections' own had a value for only 11, which missed by 0.02 eV on average, or as much as their size. Of the 16 classical barriers on the curves, 8 were under 0.1 eV, and the rest were 0.12 to 2.3 eV. So a high barrier or a small cross-section here doesn't show that the real capture is slow."}, "known_error": "A random sample, of 69 levels of 25 defects, was repeated in HSE06 in a cell about twice as large, at one k-point. In gaps over 2 eV the levels moved by 0.3% of the gap on average, the relaxation energies by 1.5% of their mean and the barriers by 5% of theirs. In narrower gaps those were 1.3%, 7% and 27%, the last mostly in a few cases. Cross-sections typically moved under twofold, but at worst by over 10⁵ (in Ge). By the later, fuller set of those repeats, about one in nine distances between the minima, and one in seven Huang–Rhys factors, moved by 10% or more. Searching 26 crossings in all coordinates changed their barriers by about 20% of their mean, and lowered 5 by over 0.1 eV. In a small cell, VASP's HSE06 repeated 172 sums of the two relaxation energies to 0.3% of their mean in the wider gaps, and to 0.5% in the narrower. In one more it ended in another electronic state, and was 55% higher. A barrier that rests on an extended curve is rough. Searching 47 defects again, with three times the random moves, found a state that was over 0.1 eV lower at 5 of their 154 stable charges (3%), all in oxides.", "definitions": "Q is the mass-weighted distance along the straight line from the higher charge's minimum (x = 0) to the lower's (x = 1). A charge's relaxation energy is its energy at the other's structure above its own minimum. Its phonon energy is from the cell's curvature along Q about that minimum, and its Huang–Rhys factor counts the phonons in its relaxation. A barrier on the curves is the least classical energy at which the two states meet, with the carrier at its band's edge. Tunnelling or a crossing off the line can make a real activation energy far lower, and a repulsive centre's field adds to it. Marcus's is (released − λ)²/4λ, for the mean relaxation energy λ, where the two are within twofold. A capture is inverted if it releases more than the final charge's relaxation energy. Light's energies are vertical ones, between the level and that band's edge. They're given where they lie in the gap and both charges keep the carrier on the defect, and don't show that it glows. A width is at half height, for a Gaussian. It takes one vibration along the line for all those in the cell, and so is narrower than they would give wherever soft and stiff ones both take part. A cross-section is for direct capture by many phonons alone, into one final structure, and is the coefficient over √(3kT/m), with the density-of-states mass. It leaves out capture through excited or hydrogen-like states, other vibrations, Auger capture and light, so a real one can be far larger. The carrier is taken to be in its band, though many oxides trap holes by themselves. A host's atom between the sites, with an empty site beside it, has sometimes just swung aside by about 1 Å, with its bonds whole. A small v is a vacancy.", "notes_with_values_in_HSE06_unless_they_name_another_method": ["Some of these results are doubtful; see the notes after them."], "band_gap_eV": {"HSE06": 0.63, "DD-r²SCAN": 0.65, "HISS": 0.95, "r²SCAN": 0.3}, "level_above_valence_band_eV": {"HSE06": 0.2, "DD-r²SCAN": 0.22, "HISS": 0.3, "r²SCAN": 0.07}, "distance_between_the_minima_u½Å": {"HSE06": 4.84, "DD-r²SCAN": 4.38, "HISS": 5.64, "r²SCAN": 4.09}, "longest_move_of_an_atom_Å": {"HSE06": 0.24, "DD-r²SCAN": 0.21, "HISS": 0.35, "r²SCAN": 0.19}, "part_of_each_relaxation_energy_from_ions_beyond_the_cell_eV": 0.02, "states": [{"charge": 1, "net_spin_μB": 1, "structure_in_HSE06": "One In lies on a 4-fold site of As, with 2 Ga at 2.56 to 2.64 Å and 2 In at 2.96 Å.", "relaxation_is_a_rough_one_from_an_extended_curve_in": "r²SCAN", "relaxation_energy_eV": {"HSE06": 0.19, "DD-r²SCAN": 0.17, "HISS": 0.23, "r²SCAN": 0.14}, "phonon_energy_meV": {"HSE06": 8, "DD-r²SCAN": 9, "HISS": 7, "r²SCAN": 8}, "Huang_Rhys_factor": {"HSE06": 22.0, "DD-r²SCAN": 19.0, "HISS": 30.0, "r²SCAN": 16.0}}, {"charge": 0, "net_spin_μB": 0, "structure_in_HSE06": "One In lies 0.30 Å from a 4-fold site of As, with 2 Ga at 2.54 Å and 2 In at 2.87 Å.", "relaxation_energy_eV": {"HSE06": 0.23, "DD-r²SCAN": 0.21, "HISS": 0.29, "r²SCAN": 0.18}, "phonon_energy_meV": {"HSE06": 9, "DD-r²SCAN": 9, "HISS": 9, "r²SCAN": 9}, "Huang_Rhys_factor": {"HSE06": 25.0, "DD-r²SCAN": 21.0, "HISS": 30.0, "r²SCAN": 18.0}}], "electron_capture": {"reaction": "In_As(+1) + e⁻ → In_As(0)", "centre": "attractive", "energy_released_eV": {"HSE06": 0.43, "DD-r²SCAN": 0.43, "HISS": 0.65, "r²SCAN": 0.23}, "barrier_on_the_curves_eV": {"HSE06": 0.04, "DD-r²SCAN": 0.05, "HISS": 0.13, "r²SCAN": 0.0}, "Marcus's_barrier_eV": {"HSE06": 0.06, "DD-r²SCAN": 0.07, "HISS": 0.14, "r²SCAN": 0.01}, "emitted_light_eV": {"HSE06": 0.2, "DD-r²SCAN": 0.22, "HISS": 0.35, "r²SCAN": 0.05}, "its_width_at_0_K_eV": {"HSE06": 0.12, "DD-r²SCAN": 0.12, "HISS": 0.12}, "absorbed_light_that_frees_the_carrier_eV": {"HSE06": 0.63, "DD-r²SCAN": 0.61, "HISS": 0.88}, "doubts_on_the_cross_section": "An attractive centre often captures much faster through its hydrogen-like states.", "direct_multiphonon_cross_section_at_300_K_cm²": {"HSE06": 1e-16, "DD-r²SCAN": 5.9e-17, "HISS": 7.7e-18, "r²SCAN": 2.1e-16}, "its_range_among_the_hybrids_in_decades": 1.1, "in_HSE06": {"coupling_eV_per_u½Å": 0.0011, "coupling_taken_at": "In_As(0)", "Sommerfeld_factor_at_300_K": 2.6, "coefficient_at_300_K_cm³_per_s": 6.3e-09, "cross_section_cm²": {"150 K": 7.2e-17, "450 K": 1e-16}, "its_activation_energy_near_300_K_eV": 0.0}}, "hole_capture": {"reaction": "In_As(0) + h⁺ → In_As(+1)", "centre": "neutral", "energy_released_eV": {"HSE06": 0.2, "DD-r²SCAN": 0.22, "HISS": 0.3, "r²SCAN": 0.07}, "barrier_rests_on_an_extended_curve_in": "DD-r²SCAN and HISS", "barrier_on_the_curves_eV": {"HSE06": 0.0, "DD-r²SCAN": 0.0, "HISS": 0.01, "r²SCAN": 0.01}, "Marcus's_barrier_eV": {"HSE06": 0.0, "DD-r²SCAN": 0.0, "HISS": 0.0, "r²SCAN": 0.01}, "emitted_light_eV": {"HISS": 0.07}, "absorbed_light_that_frees_the_carrier_eV": {"HSE06": 0.43, "DD-r²SCAN": 0.43, "HISS": 0.59, "r²SCAN": 0.25}, "direct_multiphonon_cross_section_at_300_K_cm²": {"HSE06": 2.6e-14, "DD-r²SCAN": 2.4e-14, "HISS": 3.1e-14, "r²SCAN": 7.8e-15}, "its_range_among_the_hybrids_in_decades": 0.1, "in_HSE06": {"coupling_eV_per_u½Å": 0.0087, "coupling_taken_at": "In_As(+1)", "Sommerfeld_factor_at_300_K": 1.0, "coefficient_at_300_K_cm³_per_s": 4.6e-07, "cross_section_cm²": {"150 K": 5.1e-14, "450 K": 1.8e-14}, "its_activation_energy_near_300_K_eV": -0.03}}, "agreement_between_methods": {"the_level_lies": {"in the gap's lower half": "HSE06, DD-r²SCAN, HISS and r²SCAN"}, "the_lower_barrier_on_the_curves_is": {"neither, within 0.05 eV or both too high": "HSE06, DD-r²SCAN and r²SCAN", "the hole's": "HISS"}, "the_electron's_capture_is": {"inverted": "HSE06, DD-r²SCAN, HISS and r²SCAN"}, "the_hole's_capture_is": {"inverted": "HSE06, DD-r²SCAN and HISS", "not inverted": "r²SCAN"}, "range_of_λ_among_the_hybrids_as_percent_of_its_mean": 31}, "atoms_in_HSE06": {"orbital_that_takes_the_carrier": "By Löwdin's projections at x = 0.5 and one k-point, which can make like atoms differ, it has 20% on In1 (mostly p), 11% on Ga2 (mostly p), 6% on As2 (mostly p), 6% on As1 (mostly p), 6% on In2 (mostly p) and 6% on In3 (mostly p), and 11% on the half of the atoms that is furthest from the defect.", "bonds_and_near_distances_that_change_most_Å_from_+1_to_0": ["Ga2–In1 2.641 → 2.540", "In3–In1 2.964 → 2.872", "In2–In1 2.959 → 2.872", "As4–In3 2.655 → 2.735", "As3–In2 2.656 → 2.735", "As1–In4 2.628 → 2.592"], "columns": "atom | place at x = 0, in Å from the defect's middle | move to x = 1, in Å | moments at x = 0 and 1, in μB | Bader charges likewise", "nearest_atoms": ["In1 | 0.00 0.00 0.00 | 0.00 0.03 -0.06 | 0.23 0.00 | 0.06 0.02", "Ga1 | 0.00 -2.25 -1.21 | 0.00 0.01 0.00 | 0.01 0.00 | 0.55 0.55", "Ga2 | 0.00 2.37 -1.17 | 0.00 -0.08 -0.06 | 0.11 0.00 | 0.57 0.55", "In2 | 2.10 0.07 2.09 | -0.23 -0.05 0.03 | 0.08 0.00 | 0.66 0.63", "In3 | -2.10 0.07 2.09 | 0.23 -0.05 0.03 | 0.07 0.00 | 0.66 0.63", "As1 | 2.07 2.13 -2.52 | 0.01 0.05 -0.06 | 0.06 0.00 | -0.81 -0.83", "As2 | -2.07 2.13 -2.52 | -0.01 0.05 -0.06 | 0.06 0.00 | -0.81 -0.83", "As3 | 3.99 0.02 0.23 | -0.11 0.01 0.04 | 0.00 0.00 | -0.80 -0.80", "As4 | -3.99 0.02 0.23 | 0.11 0.01 0.04 | 0.00 0.00 | -0.80 -0.80", "In4 | 2.08 4.22 -4.12 | 0.02 0.03 -0.04 | 0.02 0.00 | 0.83 0.83"]}, "curves_in_HSE06": {"columns": "x | Q in u½Å | the cell's energy in eV above its own minimum, of In_As(+1) | of In_As(0). Brackets mark a point that the curve leaves out, as one charge's electrons are changing their state there or before it, and a dash one that wasn't obtained.", "points": ["-3.68 | -17.83 | 2.721 | –", "-2.60 | -12.60 | 1.355 | (2.497)", "-1.72 | -8.34 | 0.607 | 1.509", "-0.86 | -4.17 | 0.149 | 0.727", "0.00 | 0.00 | 0.000 | 0.217", "0.25 | 1.21 | 0.012 | 0.124", "0.50 | 2.42 | 0.047 | 0.056", "0.75 | 3.63 | 0.102 | 0.014", "1.00 | 4.84 | 0.176 | 0.000", "1.79 | 8.65 | (0.503) | 0.154", "2.53 | 12.23 | (1.022) | 0.646", "3.16 | 15.28 | – | 1.481", "3.69 | 17.85 | – | 2.723"]}, "host_crystal": {"primitive_cell_Å": ["4.1530 0.0000 0.0000", "0.0000 4.1530 0.0000", "0.0000 0.0000 5.9224"], "supercell_matrix": [[3, -3, 0], [3, 3, 0], [0, 0, 3]], "nearest_image_Å": 17.6, "means_over_directions_in_HSE06": {"optical_permittivity": 11.64, "static_permittivity": 14.2, "mean_longitudinal_optical_phonon_meV": 32}, "masses_of_one_band_and_valley_in_HSE06": {"electron": {"density_of_states": 0.037, "harmonic_mean": 0.037}, "hole": {"density_of_states": 0.45, "harmonic_mean": 0.088}}}, "notes_on_the_results": {"notes_with_values_in_HSE06_unless_they_name_another_method": ["In this host bonds that should be equal can come out slightly unequal. "]}, "run_times": ["HSE06 relaxation and search for lower electronic states in our DFT code, 3 runs (216 atoms): 24 to 39 s each on one H200.", "HSE06 in our DFT code: both charges' relaxations, the points of both curves, and the searches for lower electronic states (216 atoms): 293 s on one H100.", "HSE06 relaxation of the perfect supercell, and band edges in the primitive cell, in our DFT code (216 atoms): 19 s on one H200.", "HSE06 electron–phonon couplings with the band edges in our DFT code (216 atoms): 203 s on one H100.", "DD-r²SCAN in our DFT code: both charges' relaxations, the points of both curves, and the searches for lower electronic states (216 atoms): 554 s on one H100.", "DD-r²SCAN relaxation of the perfect supercell, and band edges in the primitive cell, in our DFT code (216 atoms): 24 s on one H200.", "HISS in our DFT code: both charges' relaxations, the points of both curves, and the searches for lower electronic states (216 atoms): 351 s on one H100.", "HISS relaxation of the perfect supercell, and band edges in the primitive cell, in our DFT code (216 atoms): 28 s on one H200.", "r²SCAN in our DFT code: both charges' relaxations, the points of both curves, and the searches for lower electronic states (216 atoms): 1,509 s on 32 vCPUs (AMD EPYC).", "r²SCAN relaxation of the perfect supercell, and band edges in the primitive cell, in our DFT code (216 atoms): 65 s on 32 vCPUs (AMD EPYC)."]}